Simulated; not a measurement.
{"subject": "BP with S on 3.12% of the P sites (1.3×10²¹ cm⁻³)", "series": ["Dopants on 3.12% of the P sites of BP (1.3×10²¹ cm⁻³)", "S on P in BP"], "host": {"name": "BP", "space_group": "F-43m", "conventional_vectors_ang": {"a": [4.536, 0.0, 0.0], "b": [0.0, 4.536, 0.0], "c": [0.0, 0.0, 4.536]}, "about": "Its lattice was relaxed beforehand in our DFT code, with r²SCAN.", "conduction_edge_at": "0.82 of the way from Γ to X", "valence_edge_at": "Γ"}, "cell": {"about": "One neutral dopant in a periodic cell with the undoped lattice, so the dopants form an ordered array, all of them substitutional, with no pairs, clusters or compensating defects. It doesn't show whether so much can be dissolved, or how much of it would be active in a real sample. In particular, one neutral dopant can't form a negative DX centre by taking another's electron.", "formula": "B32P31S", "nearest_dopants_apart_ang": 9.1, "vectors_ang": [[9.072, 0.0, 0.0], [0.0, 9.072, 0.0], [0.0, 0.0, 9.072]]}, "structure": {"method": "r²SCAN in VASP 6.6.1 (our patched build), on a k-mesh of 3×3×3, through Γ, with our own optimiser. PBEsol first relaxed 6 starts with no symmetry in a cell of 64 atoms: the dopant on its site, with its neighbours moved out or in, with a bond broken in either of two ways, and shaken. r²SCAN then relaxed the lowest few there, each with the symmetry that it nearly had, and the best once more with no symmetry and a bond stretched. A form with less symmetry is taken only if it's lower by about 0.03 eV. In r²SCAN, a dopant whose valence differs from the replaced atom's began with a moment, and unless one is given lost it, or was lower without it. A hybrid's own relaxation, which wasn't run, might trap a carrier that this leaves free.", "site": "P site, beside 4 B", "point_group": "-43m", "keeps_the_site's_symmetry": true, "dopant's_move_ang": 0.0, "bonds_ang": ["B 1.993", "B 1.993", "B 1.993", "B 1.993"], "the_replaced_atom's_bonds_ang": ["B 1.964", "B 1.964", "B 1.964", "B 1.964"], "atoms_near_the_dopant_ang": ["S 0.000 0.000 0.000", "B 1.151 -1.151 1.151", "B 1.151 1.151 -1.151", "B -1.151 -1.151 -1.151", "B -1.151 1.151 1.151", "P 0.010 -2.271 -2.271", "P 2.271 0.010 2.271", "P 2.271 -0.010 -2.271", "P 2.271 2.271 0.010", "P 2.271 -2.271 -0.010", "P 0.010 2.271 2.271", "P -0.010 2.271 -2.271", "P -0.010 -2.271 2.271", "P -2.271 -0.010 2.271", "P -2.271 0.010 -2.271", "P -2.271 2.271 -0.010", "P -2.271 -2.271 0.010", "B 1.134 -1.134 -3.405", "B 1.134 1.134 3.406", "B 1.134 3.406 1.134", "B 1.134 -3.405 -1.134", "B 3.405 -1.134 -1.134", "B 3.405 1.134 1.134", "B -3.405 -1.134 1.134", "B -3.405 1.134 -1.134", "B -1.134 -1.134 3.406", "B -1.134 1.134 -3.405", "B -1.134 3.406 -1.134", "B -1.134 -3.405 1.134"]}, "lattice_strain": {"method": "r²SCAN in VASP 6.6.1 (our patched build): the doped cell's stress, less the undoped cell's and corrected for the plane waves' cutoff and the forces left on its atoms, over the host's stiffness. This is the strain that would free the cell, to first order, averaged over the dopant's orientations. It includes the free carriers' own effect. The bands below are at the undoped lattice, and the gap's further change is the undoped host's under this strain, in r²SCAN.", "known_error": "Against measured lattices, for 17 dopants in Si, Ge, diamond, GaAs, GaSb and two oxides, the median error in the strain over the dopants' density was 0.25 Å³, or 9%, with every sign right, which passed our check. In those oxides, Nb's in SrTiO₃ was 1% too large, and Sn's in In₂O₃ 37% too small. It has no layered host.", "mean_linear_strain_percent": -0.028, "linear_strain_over_the_dopants'_density_ang3": -0.21, "gap's_further_change_eV": -0.001}, "bands": {"method": "Each method is a self-consistent run in VASP 6.6.1 (our patched build) on the structure above, with a Gaussian smearing of 0.08 eV and no spin–orbit coupling. Our own script unfolds its orbitals by projecting them on the host's Bloch states. A doped cell's band edge is where most of the weight of the host's edge state has gone, so the dopant's own states may lie in the gap beyond it. Where the dopant splits degenerate states, an edge or valley is the mean of those that fold onto one k-point of the cell. Changes are from the same cell with no dopant, and an edge's own shift is against the mean potential at the cores of the host's atoms beyond the dopant's neighbours. A share on an atom is that of the weight within all the atoms' spheres. Carriers count as free where over half of their orbital (or 35%, if that gives a whole number of them) lies on the host's few states nearest the edge, or nearly all on its nearest dozen, and the edge itself holds some. Two filled orbitals that share one such state evenly count as one. The plane waves reach 330 eV, with the PAW files B_GW, P_GW and S_GW. The undoped host's Fermi surface for that many carriers comes from fine k-meshes of its primitive cell, in the same method, at 0 K, and gives the rigid bands' values. The unfolded band's shift and slope at 4 pairs of k-points then give the values with the dopant, and those with the same carriers in a uniform background in its place. Those points lie away from the array's Bragg planes, on HSE06's surface for the nearest of 0.5, 1, 2 or 3 carriers in the cell. An ordered array also slows an orbital just by mixing in the host's states that it folds nearby, as a random alloy wouldn't. So the slope is divided by that which the same mixture of up to 14 of the nearest would have in the rigid bands. The Fermi level and the edges keep the array's repulsion between those states, except among nearly level ones, whose mean is taken. The optical mass is ne²/ε₀ωp², with ωp unscreened, so a measured plasma edge lies lower by about √ε∞. It has no enhancement by phonons. None of these functionals has the carriers' dynamical screening, which narrows a real doped crystal's gap, and only the hybrid has part of their exchange. The array folds host states near the conduction edge onto each other, and the dopant's self-consistent potential mixes them. The scattering potential is the root-mean-square matrix element between those that first become nearly level, about 0.04 eV from the edge and 0.69 Å⁻¹ apart, times the cell's volume. Where a second band is nearly level at the same wavevector, the mean includes the element with it too, which may be zero by symmetry. In the Born approximation the rate of scattering between them goes as its square. It isn't a mobility, and says nothing of scattering between other states. It's left out where the dopant mixes them strongly with further levels.", "known_error": "The masses missed our check against measured plasma energies: for 10 pairs of host and dopant, HSE06's median error was 32%, and the meta-GGAs' 19 to 34%. In HSE06, Mo in In₂O₃ got no mass, and counts as a miss. P in Ge was within 1%, Sn in In₂O₃ about 10% too light, C in GaAs 45% too heavy, and Nb in SrTiO₃ 65% too light. Two labs' masses for Al in ZnO themselves differ by a factor of 1.8. The rise of the absorption edge, or of the Fermi level over the valence edge, missed our check: for 10 donors in oxides and GaN, HSE06's was always above the measured one, by a median of 0.24 eV, or 82%, and the meta-GGAs' by 0.23 to 0.29 eV. It had the right order in 39 of the 41 pairs of one lab's samples that differ by over 0.05 eV. The gap's narrowing by carriers missed our check: for Si in β-Ga₂O₃ and Zn in GaAs, HSE06 gave only about 12% of that inferred from measurements, and the meta-GGAs about 5%. In our tests on F in ZnO and Al in Si, a cutoff of 620 eV with finer grids moved the meta-GGAs' change of gap, Fermi level and mass by at most 1%. For Al in 54 atoms of Si, a finer k-mesh moved HSE06's by 3%, 1% and under 1%. The array's shape matters. For 147 dopants in two shapes of cell, scaled to one concentration, r²SCAN's change of gap differed by a median of 0.012 eV (28% of it), and for one in ten by over 0.04 eV, or more than its own size. Between two shapes of cell, for 120 donors and acceptors in r²SCAN, the dopant's effect on the Fermi level differed by a median of 0.006 eV (2% of its depth), and for one in ten by over 0.04 eV (9%). Its effect on the mass differed by under 4% of the mass for nine in ten.", "HSE06, a screened hybrid": {"k_mesh": "2×2×2, shifted off Γ", "spin": "It was run without spin.", "outcome": "Each dopant gives 1 free electron to the host's conduction band, or 1.3×10²¹ cm⁻³.", "undoped_gap_eV": 1.961, "gap_change_eV": -0.026, "conduction_edge": {"shift_eV": -0.103, "weight_kept_percent": 98, "on_the_dopant_percent": 3.9}, "valence_edge": {"shift_eV": -0.077, "weight_kept_percent": 99, "on_the_dopant_percent": 1.1}, "free_electrons": {"with_the_dopant": {"fermi_level_above_the_conduction_edge_eV": 0.294, "fermi_level_above_the_valence_edge_eV": 2.23, "optical_mass_in_electron_masses": 0.426, "unscreened_plasma_energy_eV": 2.08}, "undoped_in_a_uniform_background": {"gap_change_eV": -0.033, "fermi_level_above_the_conduction_edge_eV": 0.312, "optical_mass_in_electron_masses": 0.406, "unscreened_plasma_energy_eV": 2.13}, "undoped_with_rigid_bands": {"fermi_level_above_the_conduction_edge_eV": 0.31, "optical_mass_in_electron_masses": 0.409, "unscreened_plasma_energy_eV": 2.13, "states_at_the_fermi_level_per_eV_cm3": 6.9e+21}}, "band_at_the_fermi_surface": {"slope_over_the_undoped_band's": 0.96, "at_each_pair_of_k_points": [0.93, 0.95, 0.96, 0.98], "with_only_the_seven_nearest_put_down_to_the_array": 0.96, "with_the_array's_own_slowing": 0.92, "weight_kept_percent": 88, "on_the_dopant_percent": 5.1, "mostly_in_its_shell": "s", "on_the_replaced_atom_when_undoped_percent": 1.9}}, "r²SCAN, a meta-GGA": {"k_mesh": "6×6×6, shifted off Γ", "spin": "It was run without spin.", "outcome": "Each dopant gives 1 free electron to the host's conduction band, or 1.3×10²¹ cm⁻³.", "undoped_gap_eV": 1.411, "gap_change_eV": -0.008, "conduction_edge": {"shift_eV": -0.089, "weight_kept_percent": 98, "on_the_dopant_percent": 4.2}, "valence_edge": {"shift_eV": -0.081, "weight_kept_percent": 99, "on_the_dopant_percent": 1.1}, "free_electrons": {"with_the_dopant": {"fermi_level_above_the_conduction_edge_eV": 0.29, "fermi_level_above_the_valence_edge_eV": 1.692, "optical_mass_in_electron_masses": 0.432, "unscreened_plasma_energy_eV": 2.07}, "undoped_in_a_uniform_background": {"gap_change_eV": -0.01, "fermi_level_above_the_conduction_edge_eV": 0.305, "optical_mass_in_electron_masses": 0.412, "unscreened_plasma_energy_eV": 2.12}, "undoped_with_rigid_bands": {"fermi_level_above_the_conduction_edge_eV": 0.304, "optical_mass_in_electron_masses": 0.412, "unscreened_plasma_energy_eV": 2.12, "states_at_the_fermi_level_per_eV_cm3": 6.9e+21}, "rigid_bands'_change_with_spin_orbit_coupling": {"fermi_level's_depth_eV": 0.0, "optical_mass_percent": 0}}, "band_at_the_fermi_surface": {"slope_over_the_undoped_band's": 0.95, "at_each_pair_of_k_points": [0.93, 0.94, 0.96, 0.97], "with_only_the_seven_nearest_put_down_to_the_array": 0.96, "with_the_array's_own_slowing": 0.92, "weight_kept_percent": 90, "on_the_dopant_percent": 5.2, "mostly_in_its_shell": "d", "on_the_replaced_atom_when_undoped_percent": 1.9}, "scattering_potential_for_electrons_eV_ang3": 6.0}, "TASK, a meta-GGA made for band gaps": {"k_mesh": "6×6×6, shifted off Γ", "spin": "It was run without spin.", "outcome": "Each dopant gives 1 free electron to the host's conduction band, or 1.3×10²¹ cm⁻³.", "undoped_gap_eV": 1.479, "gap_change_eV": -0.008, "conduction_edge": {"shift_eV": -0.097, "weight_kept_percent": 98, "on_the_dopant_percent": 4.3}, "valence_edge": {"shift_eV": -0.089, "weight_kept_percent": 99, "on_the_dopant_percent": 1.2}, "free_electrons": {"with_the_dopant": {"fermi_level_above_the_conduction_edge_eV": 0.304, "fermi_level_above_the_valence_edge_eV": 1.775, "optical_mass_in_electron_masses": 0.401, "unscreened_plasma_energy_eV": 2.14}, "undoped_in_a_uniform_background": {"gap_change_eV": -0.019, "fermi_level_above_the_conduction_edge_eV": 0.318, "optical_mass_in_electron_masses": 0.385, "unscreened_plasma_energy_eV": 2.19}, "undoped_with_rigid_bands": {"fermi_level_above_the_conduction_edge_eV": 0.318, "optical_mass_in_electron_masses": 0.385, "unscreened_plasma_energy_eV": 2.19, "states_at_the_fermi_level_per_eV_cm3": 6.4e+21}}, "band_at_the_fermi_surface": {"slope_over_the_undoped_band's": 0.96, "at_each_pair_of_k_points": [0.94, 0.95, 0.96, 0.97], "with_only_the_seven_nearest_put_down_to_the_array": 0.96, "with_the_array's_own_slowing": 0.94, "weight_kept_percent": 91, "on_the_dopant_percent": 5.1, "mostly_in_its_shell": "d", "on_the_replaced_atom_when_undoped_percent": 1.9}, "scattering_potential_for_electrons_eV_ang3": 11.0}, "LAK, a meta-GGA made for gaps and bonding": {"k_mesh": "6×6×6, shifted off Γ", "spin": "It was run without spin.", "outcome": "Each dopant gives 1 free electron to the host's conduction band, or 1.3×10²¹ cm⁻³.", "undoped_gap_eV": 1.767, "gap_change_eV": -0.014, "conduction_edge": {"shift_eV": -0.096, "weight_kept_percent": 97, "on_the_dopant_percent": 4.7}, "valence_edge": {"shift_eV": -0.082, "weight_kept_percent": 99, "on_the_dopant_percent": 1.1}, "free_electrons": {"with_the_dopant": {"fermi_level_above_the_conduction_edge_eV": 0.28, "fermi_level_above_the_valence_edge_eV": 2.034, "optical_mass_in_electron_masses": 0.438, "unscreened_plasma_energy_eV": 2.05}, "undoped_in_a_uniform_background": {"gap_change_eV": -0.011, "fermi_level_above_the_conduction_edge_eV": 0.297, "optical_mass_in_electron_masses": 0.414, "unscreened_plasma_energy_eV": 2.11}, "undoped_with_rigid_bands": {"fermi_level_above_the_conduction_edge_eV": 0.296, "optical_mass_in_electron_masses": 0.415, "unscreened_plasma_energy_eV": 2.11, "states_at_the_fermi_level_per_eV_cm3": 6.9e+21}}, "band_at_the_fermi_surface": {"slope_over_the_undoped_band's": 0.95, "at_each_pair_of_k_points": [0.92, 0.94, 0.95, 0.97], "with_only_the_seven_nearest_put_down_to_the_array": 0.95, "with_the_array's_own_slowing": 0.92, "weight_kept_percent": 89, "on_the_dopant_percent": 5.7, "mostly_in_its_shell": "d", "on_the_replaced_atom_when_undoped_percent": 2.0}, "scattering_potential_for_electrons_eV_ang3": 9.0}, "agreement": "The methods agree on the number of free carriers. At the undoped lattice the gap narrows in HSE06 and LAK, and changes by no more than 0.01 eV in r²SCAN and TASK. Against the rigid bands', the optical mass changes by no more than 8% in HSE06, r²SCAN, TASK and LAK."}, "repeat_in_a_second_code": {"method": "This case was drawn to be run in PBEsol in both VASP and Quantum ESPRESSO 7.5 (PseudoDojo's norm-conserving potentials, at 90 Ry), on the same structure and k-points. That tests the programs and potentials, and not the functional or our unfolding, since both take VASP's weights. Nor are these strains predictions, as the atoms aren't at rest in PBEsol.", "gap_change_eV": {"VASP": -0.011, "Quantum ESPRESSO": -0.012}, "conduction_band's_slope_over_the_undoped_one's": {"VASP": 0.949, "Quantum ESPRESSO": 0.948, "difference_percent": 0}, "scattering_potential_for_electrons_eV_ang3": {"VASP": 3, "Quantum ESPRESSO": 3, "difference_percent": 0}, "linear_strain_over_the_dopants'_density_ang3": {"VASP": -0.27, "Quantum ESPRESSO": -0.27, "difference_percent": 0}}, "run_times": ["PBEsol bands of the doped cell in Quantum ESPRESSO (64 atoms): 348 s on 32 vCPUs (Intel Xeon).", "PBEsol bands of the undoped cell in Quantum ESPRESSO (64 atoms): 439 s on 32 vCPUs (AMD EPYC)."]}